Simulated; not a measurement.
{"formula": "CsYZnSe3", "space_group": "Cmcm", "property": "each d shell's own U and V, and the gap and moments with them", "method": {"name": "linear response for U and V, starting from the crystal as relaxed in r²SCAN+rVV10", "program": "dft", "settings": {"element": "Y"}, "run_in": "PBEsol+U+V", "as_run": ["The DFT code calculated U and V by linear response in PBEsol, without spin and with no atom moved, and repeated that until they were self-consistent."], "by_quantity": ["band gap: PBEsol with its own U and V"], "in_general": "U, the repulsion within a d shell, and V, that with the ligands' p shells, come from their occupations' response to shifted levels, self-consistently in PBEsol, on the ground state's structure and magnetic order. A U belongs to its functional and orbitals, here the 2+ ions'. Gaps missed measured ones by 0.7 eV on average. A 3d oxide's valence top can be falsely O p, as in LiCoO₂. The DFT code calculates the states, their responses and each U and V. Our own scripts take means, gaps and orbitals' shares from its outputs, and the middle of any V that it gives only as a range.", "caveats": ["U and V are calculated, but the orbitals on which they act were chosen here partly for giving gaps nearer to some measured ones, perhaps including this crystal's."]}, "notes": ["The DFT code calculated U and V by linear response in PBEsol, without spin and with no atom moved, and repeated that until they were self-consistent."], "structure": {"cell": {"a": 4.129, "b": 15.784, "c": 10.908}, "sites": [["Cs", "4c", 0, 0.2589, 0.25], ["Y", "4a", 0, 0, 0], ["Zn", "4c", 0, 0.5409, 0.25], ["Se", "4c", 0, 0.946, 0.25], ["Se", "8f", 0, 0.3807, 0.5587]], "relaxed_in": "r²SCAN+rVV10", "starting_structure": "a measured one from the Crystallography Open Database"}, "values": {"mean_U_by_linear_response_in_eV": 2.5, "mean_V_to_the_ligands_by_linear_response_in_eV": 0.34, "band_gap_by_PBEsol+U+V_in_eV": 2.2, "largest_moment_of_an_atom_by_PBEsol+U+V_in_μB": 0, "d_share_of_the_valence-band_top_by_PBEsol+U+V_in_%": 0}, "notes_on_the_results": {"notes": ["U: Y 2.50 eV. V: Y–Se 0.34 eV at 2.86 Å.", "Raising the d levels of one Y atom drives electrons out of its shell at 0.292 per eV with the potential held, and at 0.172 once the other electrons have responded. U is roughly the difference of those two rates' reciprocals.", "Occupations of the natural d orbitals, out of 1: Y, 1.36 electrons, 0.23, 0.21, 0.08 × 3 of each spin.", "Band gap: U and V give 2.20 eV, the same U alone gives 2.21 eV, and plain PBEsol gives 2.06 eV.", "Within 0.3 eV of the k-mesh's band edges, the valence band is 96% Se p, and the conduction band 11% Se p, 8% Y d and 81% other orbitals. Here d is counted on the 2+ ions' orbitals, and the other orbitals are all the rest, such as s bands and the other cations' empty shells."]}, "run_times": {"this_calculation": ["PBEsol+U+V self-consistent Hubbard parameters by DFPT with ground states and bands (12 atoms, 6 k-points, 6-point q-mesh): 80 s on 16 vCPUs (AMD EPYC)."]}}